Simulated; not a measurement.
{"material": "A free film of tetragonal (P4₂/nmc) HfO2 with (001) faces, 2 layers of cations thick, at its crystal's own lattice, with 2 × (O replaced by 2 F) on each face of the cell", "series": ["A free film of tetragonal (P4₂/nmc) HfO2 with (001) faces, 2 layers of cations thick, at its crystal's own lattice, with both faces ended alike. What changes is the ending.", "A free film of tetragonal (P4₂/nmc) HfO2 with (001) faces, at its crystal's own lattice, with 2 × (O replaced by 2 F) on each face of the cell. What changes is the thickness.", "A free film of HfO2 with faces that come from the fluorite cube's {100}, 2 layers of cations thick, at its crystal's own lattice, with 2 × (O replaced by 2 F) on each face of the cell. What changes is the phase and its face.", "A free film of a compound in the phase tetragonal (P4₂/nmc) with (001) faces, 2 layers of cations thick, at its crystal's own lattice, with 2 × (O replaced by 2 F) on each face of the cell. What changes is the compound."], "method": "Plane-wave PAW DFT in VASP 6.6.1, with static nuclei and a 600 eV cutoff, on a neutral periodic film of Hf4F8O4 with 14 Å of vacuum and a dipole correction. It was cut from the crystal's r²SCAN+rVV10 structure (indexed on a cell of 3.565, 3.565 and 5.157 Å at 90.0°, 90.0° and 90.0°), with a face of 5.042 × 5.042 Å at 90.0°. Energies are on a 2×2 k-mesh that is shifted off Γ. Levels are on a 2×2 one with Γ, which can miss a band's edge, and so are HSE06's energies, as differences from r²SCAN+rVV10's. One-shot HSE06 is HSE06's energy and levels on r²SCAN+rVV10's orbitals, without self-consistency. There is no vibrational energy, substrate or electrode. The learned potential PET-MAD, with an electrostatic term of ours, relaxed 519 arrangements of a face on 1 cut of the crystal, with the inside held, and then 27 whole films. With its steps, r²SCAN+rVV10 relaxed 2 structures, and this is the lowest. The others ended +0.21 eV from it. One that only DFT keeps may have little or no barrier against leaving its phase. No larger cell was searched, and no other phase unless the film fell into it. Every atom was free, with no symmetry. The other functionals' values are single points on that structure and on its crystal's. By our own marks, a film keeps its phase if at most a twentieth of its middle layers' bonds break, as few are new, and as vectors they lie within 0.3 Å of the crystal's on average, and keep 40% of the differences between their lengths. A bond that moves by over 1.2 Å counts as broken.", "known_errors": ["We have no measured energy for this sort of ending.", "The crystals' ionisation energies in HSE06, one-shot or self-consistent, against 9 from photoemission on oxides and GaN: 7% off on average (our mark is 10%), and 3 are too large in size; the changes between them are 71% off (mark 50%), and 24 of 27 go the right way. This missed our marks.", "A search with twice the effort, from another seed, found a lower form, by over 0.02 J/m², in 3 of 34 films with an ending or moved ions that keep their phase. The largest gain was 0.09 J/m², or 8% of their mean surface energy.", "The records give the forms so found, but a film with no such start may have missed as much.", "In PBEsol, Quantum ESPRESSO's energies for each area differ from VASP's by 1.1% on average, in 82 of our bare films.", "On average over the 348 of our bare HfO2 films that had both, one-shot HSE06 differs from self-consistent HSE06 by 0.3% in the energy for each area, +0.05 eV (+0.6%) in the ionisation energy and +0.13 eV (+2.5%) in the gap.", "Another code, our DFT code, with its own PAW files, puts the polar, antipolar and tetragonal crystals' r²SCAN+rVV10 energies over the monoclinic's within 2.1 meV per cation of VASP's, and within 3.5%."], "doubts": ["Some of these results are doubtful; see the notes after them."], "thickness_at_the_crystal's_density_nm": 0.52, "r²SCAN+rVV10_phase": "Of the 16 bonds that its middle has as cut, it has broken 4, and it has made 0 new. As vectors they lie 0.80 Å from the crystal's, and have 0% of the differences between their lengths. The coordination there is 7.0. So it has left its phase, as it was cut.", "energies": {"about": "The film's energy over that of its crystal and the gases, for the area of its two faces, so it's their mean. The cell takes up 8 HF and gives off 4 H2O, as free molecules at 0 K.", "excess_energy_J_per_m2": {"r²SCAN+rVV10": -1.434, "r²SCAN": -1.564, "PBEsol": -1.296, "LDA": -1.49, "one-shot HSE06": -1.386, "HSE06": -1.387}, "the_compound's_usual_phase": "monoclinic (P2₁/c)", "the_film's_energy_over_that_phase's_crystal_and_the_gases_meV_per_cation": {"r²SCAN+rVV10": -1010.0, "r²SCAN": -1093.5, "PBEsol": -893.7, "LDA": -1067.8, "one-shot HSE06": -944.0, "HSE06": -945.6}, "its_own_crystal's_part_of_that_meV_per_cation": {"r²SCAN+rVV10": 127.8, "r²SCAN": 147.5, "PBEsol": 134.8, "LDA": 114.6, "one-shot HSE06": 155.5, "HSE06": 154.7}, "coverage": "7.87 × (O replaced by 2 F) per nm²", "energy_of_the_change_from_the_bare_film_eV": {"for": "each (O replaced by 2 F)", "r²SCAN+rVV10": -2.433, "r²SCAN": -2.333, "PBEsol": -2.082, "LDA": -2.459, "one-shot HSE06": -2.069, "HSE06": -2.067, "methods_agree_on_the_sign": "yes"}}, "r²SCAN+rVV10_stress": {"about": "The film's stress beyond its crystal's, as the mean of its two faces. It's positive where a face would shrink, and x is along the cell's first axis.", "excess_stress_N_per_m": {"xx": 0.38, "yy": -2.64, "xy": -0.01}}, "levels_eV": {"the_top's_vacuum_over_the_bottom's": {"r²SCAN+rVV10": 0.0, "r²SCAN": 0.0, "PBEsol": 0.0, "LDA": 0.0, "HSE06": 0.0}, "about_the_edges": "Against the vacuum beside each face. The film's own edges are its last filled and first empty levels, wherever in the film they lie.", "the_film's_own_edges": {"r²SCAN+rVV10": {"top": {"ionisation_energy": 8.04, "electron_affinity": 2.72}, "bottom": {"ionisation_energy": 8.04, "electron_affinity": 2.72}, "gap": 5.33}, "one-shot HSE06": {"top": {"ionisation_energy": 8.84, "electron_affinity": 2.17}, "bottom": {"ionisation_energy": 8.84, "electron_affinity": 2.17}, "gap": 6.67}, "HSE06": {"top": {"ionisation_energy": 8.89, "electron_affinity": 2.31}, "bottom": {"ionisation_energy": 8.89, "electron_affinity": 2.31}, "gap": 6.58}}}, "r²SCAN+rVV10_structure": {"about": "Coordinations are Hoppe's effective ones, with their weighted bond lengths. An anion's charge is Bader's, with its hydrogens'. A face's anions are those down to 1.2 Å under its outer layer of cations.", "space_group_within_0.05_A": "Pca2_1", "its_cut_leaves_two_like_faces": true, "the_crystal": {"coordination": 6.8, "bond_A": 2.143, "bader_charge_e": 2.67, "anions": ["8 O on 4 cations at 2.21 Å, -1.33 e"]}, "layers_of_cations_from_the_top": {"coordination": [7.0, 7.0], "bond_A": [2.086, 2.086], "bader_charge_e": [2.77, 2.77]}, "spacings_between_them_A": [2.698], "their_changes_from_the_crystal's_percent": [4.6], "each_face's_anions_and_any_foreign_ones_inside": {"top": ["4 F on 2 cations at 2.09 Å, -0.73 e", "2 O on 3 cations at 2.08 Å, -1.31 e"], "bottom": ["4 F on 2 cations at 2.09 Å, -0.73 e", "2 O on 3 cations at 2.08 Å, -1.31 e"]}, "cell_A": [[5.042, 0.0, 0.0], [0.0, 5.042, 0.0], [0.0, 0.0, 19.0]], "fractional_positions": {"F": "0.1827 0.6904 0.6329; 0.6827 0.8115 0.6329; 0.2710 0.2100 0.6166; 0.7709 0.2918 0.6166; 0.7709 0.7918 0.3834; 0.2710 0.7099 0.3834; 0.1827 0.1903 0.3671; 0.6827 0.3115 0.3671", "Hf": "0.4785 0.5281 0.5710; 0.9786 0.9738 0.5710; 0.9786 0.4737 0.4290; 0.4786 0.0280 0.4290", "O": "0.8203 0.6470 0.5157; 0.3203 0.8547 0.5157; 0.3203 0.3547 0.4843; 0.8203 0.1470 0.4843"}}, "notes_on_the_results": {"doubts": ["This film has left the phase that it was cut from, so its values are those of what it became, and its energy for each area isn't that phase's surface energy. ", "The bare film keeps this phase only while its symmetry is held, and the ending's energy counts from that held film."]}, "run_times": ["a crystal's r²SCAN+rVV10 relaxation in VASP, with steps from PET-MAD, 6 runs (12 atoms): 264 to 519 s each on 8 vCPUs (AMD EPYC).", "a search of the faces with the learned potential PET-MAD, 5 runs (12 to 16 atoms): 65 to 143 s each on 16 vCPUs (AMD EPYC, Intel Xeon).", "a film's r²SCAN+rVV10 relaxation in VASP, with steps from PET-MAD, 6 runs (12 to 16 atoms): 115 to 921 s each on 8 vCPUs (AMD EPYC, Intel Xeon).", "relaxations with the learned potential PET-MAD (16 atoms): 32 s on 8 vCPUs (Intel Xeon).", "a film's single points in VASP, in r²SCAN+rVV10, r²SCAN, PBEsol and the LDA, with Bader's charges by critic2, 2 runs (12 to 16 atoms): 183 to 217 s each on 8 vCPUs (AMD EPYC, Intel Xeon).", "a film's one-shot HSE06 single point in VASP, after one in r²SCAN+rVV10, 2 runs (12 to 16 atoms): 70 to 85 s each on 16 vCPUs (AMD EPYC).", "a film's HSE06 single point in VASP, after one in r²SCAN+rVV10, 2 runs (12 to 16 atoms): 329 to 561 s each on 16 vCPUs (AMD EPYC).", "a crystal's single points in VASP, in r²SCAN+rVV10, r²SCAN, PBEsol and the LDA, with Bader's charges by critic2, 2 runs (12 atoms): 239 to 288 s each on 8 vCPUs (AMD EPYC).", "a crystal's one-shot HSE06 single point in VASP, after one in r²SCAN+rVV10, 3 runs (12 atoms): 135 to 173 s each on 8 vCPUs (AMD EPYC).", "a crystal's HSE06 single point in VASP, after one in r²SCAN+rVV10 (12 atoms): 555 s on 16 vCPUs (AMD EPYC).", "a crystal's HSE06 single point in VASP, after one in r²SCAN+rVV10, 2 runs (12 atoms): 583 to 947 s each on 32 vCPUs (AMD EPYC).", "a crystal's r²SCAN+rVV10 relaxation in VASP, with steps from PET-MAD, 3 runs (12 to 24 atoms): 415 to 482 s each on 16 vCPUs (AMD EPYC).", "a crystal's single points in VASP, in r²SCAN+rVV10, r²SCAN, PBEsol and the LDA, with Bader's charges by critic2 (12 atoms): 176 s on 16 vCPUs (AMD EPYC).", "a molecule's r²SCAN+rVV10 relaxation in VASP, and its single points in the other functionals, 2 runs (2 to 3 atoms): 457 to 496 s each on 16 vCPUs (AMD EPYC)."]}